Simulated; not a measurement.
{"formula": "YbY2S4", "space_group": "I-42d", "property": "electric field gradients and quadrupole couplings", "method": {"name": "r²SCAN", "program": "dft", "known_error": "In our tests on 74 crystals, 83 quadrupole couplings of various elements lay typically 10% from the measured ones, and within 25% four times in five, though small ones can be far off."}, "notes": ["The gradients are for atoms at rest. Vzz is the tensor's principal value of largest size. A coupling is the size of eQVzz/h, for the isotope's tabulated quadrupole moment Q (Stone, IAEA, INDC(NDS)-0833, 2021).", "Spin–orbit coupling is left out, which can move the gradients at and beside Yb. In our tests it moved some heavy elements' by next to nothing, and Bi's in Bi₂Se₃ by over half.", "The remaining notes are on the crystal's structure and ground state.", "r²SCAN binds trivalent Yb too weakly, by about 0.6 eV for each Yb atom beyond its usual error, and divalent YbCl₂ by 0.4, in our tests against measurement.", "r²SCAN puts ytterbium's filled 4f states too high, so the real gap may be much wider than r²SCAN's.", "The ground state's two gaps alone don't show whether spin–orbit coupling has inverted the bands.", "With spin–orbit coupling a gap in r²SCAN is usually too narrow, unless the bands are inverted, so it needn't be nearer the real one than the gap without."], "caution": "The crystal's structure or ground state is in some doubt; see the notes after the results.", "structure": {"cell": {"a": 8.348, "c": 8.332}, "sites": [["Yb", "4a", 0, 0, 0], ["Y", "8d", 0.3727, 0.25, 0.125], ["S", "16e", 0.0703, 0.1802, 0.3083]], "relaxed_in": "r²SCAN", "starting_structure": "a calculated one from the Alexandria database"}, "values": {"sites": {"Yb": {"Vzz_1e21_V_per_m2": null}, "Y": {"Vzz_1e21_V_per_m2": 6.91, "asymmetry": 0.22}, "S": {"Vzz_1e21_V_per_m2": 1.62, "asymmetry": 0.65, "Vzz_axis": "at 59° to its shortest bond (to Y)", "isotope": "33S", "quadrupole_coupling_size_MHz": 2.72, "highest_NQR_line_MHz": 1.45}}}, "ground_state": {"method": "r²SCAN", "program": "dft", "energy_above_hull_meV_per_atom": 34, "magnetic_order": "none"}, "notes_on_the_results": {"notes": ["In 10²¹ V/m², Vzz comes out as +11.9 (asymmetry 0.00) at Yb. That isn't given as a value, since the f shell may be partly filled, and this calculation can't be relied on for which of its orbitals are filled.", "By Löwdin's projections, S's p orbital along the axis of Vzz holds 1.56 electrons, and the two across it 1.60 each on average. These counts move charge from anions to cations, so they compare only between sites with like neighbours, and to about 0.03 electron. In our tests an imbalance of under 0.2 electron followed the gradient poorly.", "The remaining notes are on the crystal's structure and ground state.", "Another structure of this formula, one built by analogy in space group Pnma, lies 32 meV per atom below the crystal."]}, "run_times": {"this_property": ["r²SCAN single point with electric field gradients (14 atoms, 5×5×5 k-mesh): 18 s on 4 vCPUs (AMD EPYC).", "r²SCAN single point (14 atoms, 5×5×5 k-mesh): 41 s on 4 vCPUs (Intel Xeon).", "Together these used 3.9 vCPU-minutes."]}}